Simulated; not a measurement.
{"formula": "SbTeI", "space_group": "C2/m", "property": "relaxed structure and ground state", "method": {"name": "optB88-vdW", "program": "VASP 6.6.1", "in_general": "The crystal is relaxed with density functional theory in VASP, a plane-wave PAW code, using optB88-vdW, a nonlocal van der Waals functional, with spin. DFT starts from a learned potential's guess (PET-MAD or PET-OMat) where that lies near the starting structure, and from the starting structure too where the guess goes far. A few collinear magnetic orders are tried wherever a moment survives, and the relaxation keeps the starting symmetry unless such an order lowers it. All this is at 0 K, for perfectly ordered crystals, without zero-point energy, spin–orbit coupling or a Hubbard U. VASP gives the energies, forces and stresses, and our own optimiser moves the atoms and the cell, with the stress corrected for the finite cutoff.", "caveats": ["Spin–orbit coupling, which is left out, may narrow this gap. In our tests on 207 iodides, pooled over methods from PBE and r²SCAN to hybrids and G₀W₀, it took 0.2 eV off the gap in the median, and up to 0.5.", "It is sometimes given in P-1, a subgroup of this structure's C2/m."]}, "values": {"volume_Å3_per_atom": 36.41, "density_g_per_cm3": 5.72, "formation_energy_eV_per_atom": -0.231, "band_gap_eV": 0.78, "least_direct_gap_eV": 1.05, "magnetic_order": "none"}, "structure": {"cell": {"a": 13.903, "b": 4.286, "c": 9.366, "beta": 128.47}, "sites": [["Sb", "4i", 0.1334, 0, 0.2551], ["Te", "4i", 0.1746, 0, 0.5971], ["I", "4i", 0.4183, 0, 0.1348]], "relaxed_in": "optB88-vdW", "starting_structure": "a measured one from the Crystallography Open Database", "before_relaxation": {"space_group": "C2/m", "cell": {"a": 13.676, "b": 4.228, "c": 9.194, "beta": 128.59}, "sites": [["Sb", "4i", 0.1342, 0, 0.2534], ["Te", "4i", 0.174, 0, 0.5944], ["I", "4i", 0.4184, 0, 0.1365]]}}, "measured": ["Measured at an unlisted temperature: a = 13.676 Å, b = 4.228 Å, c = 9.194 Å and β = 128.59° (Ibanez et al., Journal of Solid State Chemistry, 1983; COD 1008205). The relaxed volume is 5.2% larger. In the measured cell, the relaxed fractional coordinates put every atom within 0.03 Å of its measured place."], "notes_on_the_results": {"notes": ["Relaxed SbTeI: space group C2/m, 6 atoms in the primitive cell, 36.41 Å³ per atom, 5.72 g/cm³", "Neighbours: Sb has 3 Te (1 at 2.88 and 2 at 3.01 Å), 4 I (2 at 3.26 and 2 at 3.90 Å) and 1 Sb at 3.81 Å. Te has 3 Sb (1 at 2.88 and 2 at 3.01 Å). I has 4 Sb (2 at 3.26 and 2 at 3.90 Å, the nearest two 82° apart).", "The strongest bonds, judged by their lengths, form chains, and the shortest contact between those is Sb–Sb at 3.81 Å.", "Formation energy: −0.231 eV per atom, from rhombohedral Sb (space group R-3m), trigonal Te (space group P3_121) and solid I₂ (space group Cmce).", "Magnetism: no moments survive from a start with parallel spins.", "Band gap (optB88-vdW): 0.78 eV, indirect, from a point near k = (0, 0.15, 0) to a point near k = (0.31, 0, 0.36). The least direct gap is 1.05 eV, at a point near k = (0.39, 0, 0.33). Spin–orbit coupling, which is left out, may narrow this gap. In our tests on 207 iodides, pooled over methods from PBE and r²SCAN to hybrids and G₀W₀, it took 0.2 eV off the gap in the median, and up to 0.5. Here k is in the reciprocal axes of the conventional cell."]}, "run_times": {"this_calculation": ["VASP, optB88-vdW single point (6 atoms, 24 k-points, spin-polarised, light settings): 43 s on 16 vCPUs (AMD EPYC).", "The learned potential PET-OMat, finite-difference Hessian to precondition DFT's relaxation, 2 runs (6 atoms): 8 to 9 s each on 4 vCPUs (AMD EPYC).", "VASP, optB88-vdW relaxation, 2 runs (6 atoms): 2.7 min (48 k-points, 6 steps) and 3.2 min (108 k-points, 3 steps) on 16 vCPUs (Intel Xeon).", "VASP, optB88-vdW single point with band energies (6 atoms, 108 k-points, bands at 232 k-points): 2.6 min on 16 vCPUs (AMD EPYC).", "Together these used 2.5 vCPU-hours."]}}